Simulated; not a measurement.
{"formula": "RuTa2O7F", "space_group": "Cmmm", "property": "electric field gradients and quadrupole couplings", "method": {"name": "r²SCAN", "program": "dft", "known_error": "In our tests on 74 crystals, none a known magnet or with a U, 83 quadrupole couplings lay typically 10% from the measured ones, but small ones can be far off, and in four salts with nearly degenerate d orbitals Fe's Mössbauer splittings were mostly 1.6 to 3 times too large."}, "notes": ["The gradients are for atoms at rest. Vzz is the tensor's principal value of largest size. A coupling is the size of eQVzz/h, for the isotope's tabulated quadrupole moment Q (Stone, IAEA, INDC(NDS)-0833, 2021). A site's number counts its element's sites in the structure's order.", "Spin–orbit coupling is left out, which can move the gradients at and beside Ta. In our tests it moved some heavy elements' by next to nothing, and Bi's in Bi₂Se₃ by over half.", "The gradients are those of the magnetic state, whose order, uneven filling of the orbitals or slight distortion can give a site a gradient or an asymmetry that the structure's symmetry forbids. Where it makes a site's atoms differ, the largest is given. An NQR line leaves out the hyperfine field of that order, which would split it.", "The remaining notes are on the crystal's structure and ground state.", "The magnetic orders were compared without spin–orbit coupling, which is strong on Ru, and can change which is lowest.", "r²SCAN can choose the wrong magnetic order, or give one to a crystal that really has none."], "caution": "Some of these results are doubtful; see the notes after them.", "structure": {"cell": {"a": 6.441, "b": 10.538, "c": 3.794}, "sites": [["Ru", "2a", 0, 0, 0], ["Ta", "4i", 0, 0.3034, 0], ["O", "2d", 0, 0, 0.5], ["O", "4j", 0, 0.3201, 0.5], ["O", "8p", 0.1873, 0.1464, 0], ["F", "2b", 0.5, 0, 0]], "relaxed_in": "r²SCAN", "starting_structure": "a calculated one, made by putting other elements into a structure from the Materials Project or the Crystallography Open Database and relaxing it with the learned potential PET-OMat"}, "values": {"sites": {"Ru": {"Vzz_1e21_V_per_m2": 10.0, "asymmetry": 0.95, "isotope": "101Ru", "quadrupole_coupling_size_MHz": 111, "highest_NQR_line_MHz": 29.7}, "Ta": {"Vzz_1e21_V_per_m2": -48.0, "asymmetry": 0.33, "isotope": "181Ta", "quadrupole_coupling_size_MHz": 3678, "highest_NQR_line_MHz": 779}, "O1": {"Vzz_1e21_V_per_m2": 8.3, "asymmetry": 0.39, "Vzz_axis": "along c (towards a neighbouring Ru)", "isotope": "17O", "quadrupole_coupling_size_MHz": 5.14, "highest_NQR_line_MHz": 1.5}, "O2": {"Vzz_1e21_V_per_m2": 0.47, "asymmetry": 0.23, "Vzz_axis": "along c (towards a neighbouring Ta)", "isotope": "17O", "quadrupole_coupling_size_MHz": 0.289, "highest_NQR_line_MHz": 0.086}, "O3": {"Vzz_1e21_V_per_m2": -7.79, "asymmetry": 0.74, "Vzz_axis": "along c", "isotope": "17O", "quadrupole_coupling_size_MHz": 4.82, "highest_NQR_line_MHz": 1.33}, "F": {"Vzz_1e21_V_per_m2": 14.1, "asymmetry": 0.0}}}, "ground_state": {"method": "r²SCAN", "program": "dft", "energy_above_hull_meV_per_atom": 15, "magnetic_order": "antiferromagnetic"}, "notes_on_the_results": {"notes": ["By Löwdin's projections, O1's p orbital along the axis of Vzz holds 1.48 electrons, and the two across it 1.65 each on average; O2's p orbital along the axis of Vzz holds 1.62 electrons, and the two across it 1.65 each on average; O3's p orbital along the axis of Vzz holds 1.76 electrons, and the two across it 1.58 each on average. These counts move charge from anions to cations, so they compare only between sites with like neighbours, and to about 0.03 electron. In our tests an imbalance of under 0.2 electron followed the gradient poorly.", "Where the asymmetry is near 1, Vzz's sign and axis say little.", "The remaining notes are on the crystal's structure and ground state.", "Without a U, the gap in r²SCAN of a compound with moments on an open d shell can be several times too narrow."]}, "run_times": {"this_property": ["r²SCAN single point with electric field gradients (22 atoms, 144 k-points, spin-polarised): 16 s on 16 vCPUs (AMD EPYC).", "r²SCAN single point (22 atoms, 144 k-points, spin-polarised): 18 s on 16 vCPUs (AMD EPYC).", "Together these used 9.1 vCPU-minutes."]}}